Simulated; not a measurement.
{"formula": "Cs3Cr2Cl9", "space_group": "P6_3/mmc", "property": "effective masses", "method": {"name": "r²SCAN+U+rVV10 without spin–orbit coupling or phonons, as the bare bands' conductivity masses, averaged over each edge's carriers at 300 K", "program": "The DFT code and BoltzTraP2 26.3.1"}, "notes": ["A carrier's mass is the harmonic mean over directions.", "The distance to the next band is the least at one k-point, among the states within 0.1 eV of the edge.", "The masses are averaged over magnetic domains.", "Spin–orbit coupling splits a degenerate valence top, and can make the holes' density-of-states mass lighter.", "The moments are held in their order, which a real crystal may have lost at 300 K. Another order, even of nearly the same energy, can halve or double a heavy mass.", "Values are capped at 50 mₑ. A heavier mass is only rough, and the interpolation's noise can make it far too light.", "These masses can depend strongly on the U, and with the same U two codes differed by a quarter in one of our tests. Real carriers in such a crystal may hop as small polarons, which are left out.", "The remaining notes are on the crystal's structure and ground state.", "In our tests on five chlorides and bromides, the gap in r²SCAN with a U was up to 1.5 eV too narrow.", "r²SCAN+U+rVV10 can choose the wrong magnetic order, or give one to a crystal that really has none."], "caution": "Some of these results are doubtful; see the notes after them.", "structure": {"cell": {"a": 7.155, "c": 17.73}, "sites": [["Cs", "2b", 0, 0, 0.25], ["Cs", "4f", "1/3", "2/3", 0.0771], ["Cr", "4f", "1/3", "2/3", 0.661], ["Cl", "6h", 0.5159, 0.0318, 0.25], ["Cl", "12k", 0.1776, 0.3552, 0.5914]], "relaxed_in": "r²SCAN+U+rVV10 (U = 1 eV on Cr)", "starting_structure": "a measured one from the Crystallography Open Database"}, "values": {"electron_mass_mₑ": 7.5, "electron_masses_by_direction_mₑ": {"in the ab plane": 5.0, "along c": "over 50"}, "electron_density_of_states_mass_mₑ": 8.3, "effective_density_of_conduction_states_at_300_K_per_cm3": 6e+20, "distance_to_the_next_conduction_band_of_its_spin_eV": 0.0, "hole_mass_mₑ": 22, "hole_masses_by_direction_mₑ": {"in the ab plane": 16, "along c": "over 50"}, "hole_density_of_states_mass_mₑ": 13, "effective_density_of_valence_states_at_300_K_per_cm3": 1.1e+21, "distance_to_the_next_valence_band_of_its_spin_eV": 0.0}, "ground_state": {"method": "r²SCAN+U+rVV10", "program": "dft", "energy_above_hull_meV_per_atom": 0, "magnetic_order": "antiferromagnetic"}, "notes_on_the_results": {"notes": ["Electrons: 5.05 mₑ in the ab plane and 410 along c, with a harmonic mean of 7.54. Their density-of-states mass, with all bands and valleys, is 8.28 mₑ. Two bands of one spin meet at the edge.", "Holes: 15.9 mₑ in the ab plane and 76 along c, with a harmonic mean of 21.6. Their density-of-states mass, with all bands and valleys, is 12.6 mₑ. Two bands of one spin meet at the edge.", "The magnetic cell is twice as large as the crystal's primitive cell. That folds the bands, so the next band can be the same one, brought from another wavevector."], "on_the_method": {"known_error": "We have no test on magnets or on bands as narrow as its electrons' and holes', whose masses depend strongly on the functional and the U, and whose real carriers often hop as small polarons."}}, "run_times": {"this_property": ["r²SCAN+U+rVV10 single point with band energies, 8 runs (56 atoms, 54 k-points, spin-polarised): from 67 s (bands at 1 k-point) to 8.7 min (bands at 160 k-points) on 16 vCPUs (AMD EPYC), summing to 37 min.", "BoltzTraP2, band interpolation and Boltzmann transport (56 atoms, 72 bands, 67 irreducible k-points): 7 s on 4 vCPUs (AMD EPYC).", "Together these used 10 vCPU-hours."]}}